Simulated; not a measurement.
{"formula": "Nb2FeB2", "space_group": "Immm", "property": "electric field gradients and quadrupole couplings", "method": {"name": "r²SCAN", "program": "dft", "known_error": "In our tests on 74 crystals, none a known magnet or with a U, 83 quadrupole couplings lay typically 10% from the measured ones, but small ones can be far off, and in four salts with nearly degenerate d orbitals Fe's Mössbauer splittings were mostly 1.6 to 3 times too large."}, "notes": ["The gradients are for atoms at rest. Vzz is the tensor's principal value of largest size. A coupling is the size of eQVzz/h, for the isotope's tabulated quadrupole moment Q (Stone, IAEA, INDC(NDS)-0833, 2021).", "The gradients are those of the magnetic state, whose order, uneven filling of the orbitals or slight distortion can give a site a gradient or an asymmetry that the structure's symmetry forbids. Where it makes a site's atoms differ, the largest is given. An NQR line leaves out the hyperfine field of that order, which would split it.", "The remaining notes are on the crystal's structure and ground state.", "r²SCAN puts the magnetic metals Cr, Fe and Co too low in energy beside many of their compounds, so one that has been made can seem unstable, most of all where that element is among its competing phases.", "r²SCAN can give a metal moments that are too large, or that the real one lacks, and can choose the wrong order."], "caution": "Some of these results are doubtful; see the notes after them.", "structure": {"cell": {"a": 3.255, "b": 4.777, "c": 7.29}, "sites": [["Nb", "4i", 0, 0, 0.2899], ["Fe", "2b", 0, 0.5, 0.5], ["B", "4g", 0, 0.3097, 0]], "relaxed_in": "r²SCAN", "starting_structure": "a calculated one from the Alexandria database"}, "values": {"sites": {"Nb": {"Vzz_1e21_V_per_m2": -2.24, "asymmetry": 0.92, "isotope": "93Nb", "quadrupole_coupling_size_MHz": 17.3, "highest_NQR_line_MHz": 2.68}, "Fe": {"Vzz_1e21_V_per_m2": -4.19, "asymmetry": 0.68}, "B": {"Vzz_1e21_V_per_m2": 0.22, "asymmetry": 0.51, "Vzz_axis": "along b (towards a neighbouring B)", "isotope": "11B", "quadrupole_coupling_size_MHz": 0.215, "highest_NQR_line_MHz": 0.112}}}, "ground_state": {"method": "r²SCAN", "program": "dft", "energy_above_hull_meV_per_atom": 73, "magnetic_order": "ferromagnetic"}, "notes_on_the_results": {"notes": ["By Löwdin's projections, B's p orbital along the axis of Vzz holds 0.86 electrons, and the two across it 0.94 each on average. These counts move charge from anions to cations, so they compare only between sites with like neighbours, and to about 0.03 electron. In our tests an imbalance of under 0.2 electron followed the gradient poorly.", "At Nb and Fe, a coarser mesh of k-points may change the gradient by up to a quarter, or by 0.04 × 10²¹ V/m² where it is small.", "Where the asymmetry is near 1, Vzz's sign and axis say little.", "The remaining notes are on the crystal's structure and ground state.", "Another structure of this formula, one from the Materials Project in space group P4/mbm, lies 54 meV per atom below the crystal."]}, "run_times": {"this_property": ["r²SCAN single point with electric field gradients, 2 runs (5 atoms, spin-polarised): 12 s (3,200 k-points) and 37 s (6,912 k-points) on 16 vCPUs (AMD EPYC).", "r²SCAN single point (5 atoms, 1,536 k-points, spin-polarised): 64 s on 4 vCPUs (Intel Xeon).", "Together these used 17 vCPU-minutes."]}}